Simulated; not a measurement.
{"material": "amorphous SiO₂/largely crystalline HfO₂ with an oxide layer of 75% Ta and 25% Sc", "family": "dipole layers between amorphous silica and largely crystalline hafnia", "design": {"dopant": "Sc", "codopant": "Ta", "share": 75}, "added_cations_1e14_per_cm2": {"Sc": 1.81, "Ta": 5.44}, "method": "Learned potentials made this structure. NEP89 quenched the two films, and PET-MAD relaxed them, and then, with every mass set to 25 u, melted the middle of the stack at 5000 K, held it at 3200 K for 4.5 ps, cooled it to 1400 K in 9 ps and then to 100 K, and relaxed it. r²SCAN at 500 eV (PAW, Γ point, dipole correction) then relaxed it for up to 12 steps, towards 0.12 eV/Å. Atoms tagged 0 stayed where the potentials put them, and those tagged 2 moved as one body. The undoped stacks' and crystalline oxides' values were calculated beforehand in the DFT code, with the same PAW files. A threshold shift is the vacuum step of a blank, which is the same stack with a layer of HfO₂, less this stack's.", "check_against_measurements": "This method missed its check: for six elements, differences between mean shifts were 0.32 V off, where 0.25 was allowed and predicting no change gives 0.44. That supports a large change's direction, and not its size. The other quantities are unchecked. Measured with Sc alone, in other stacks: −0.05 V for a whole film of its oxide, with fixed charge taken out (Adachi et al., ECS Transactions 11(4), 157, 2007).", "limits": "There is no silicon channel, gate metal or fixed charge, and the layer was put at the interface by hand. The potentials have no explicit long-range electrostatics. PET-MAD's energies favour large dipoles more than r²SCAN's do, so it probably exaggerates differences between layers. The slab's free faces can set its gap. The melt's height is fixed by an assumed volume for each oxide, which the added thickness mostly repeats.", "note": "This is one small glass. Its step scatters from glass to glass by 0.6 to 1.2 V, depending on the layer, so only the mean of many is a prediction. A state's shares are as the DFT code divides it among the atoms, and another division would give other shares.", "zero_of_the_shifts": "The blank only adds HfO₂ to HfO₂, which should shift nothing, yet its vacuum step lies 0.26 ± 0.05 V from that of the stack with no layer, for an unknown cause. So the zero of these shifts is unsure by about that much, and those from the blank were mostly more negative than the measured ones. This layer's mean shift is negative from the blank and positive from the stack with no layer, so the calculation doesn't show which way it moves a threshold.", "threshold_shift_of_all_cells_V": {"mean": -0.075, "standard_error": 0.071, "cells": 124, "mean_from_the_stack_with_no_layer": 0.193}, "r2SCAN": {"vacuum_step_hafnia_less_silica_eV": -0.267, "slab_gap_eV": 4.193, "highest_filled_state_shares": {"O": 0.94, "Si": 0.0, "Hf": 0.06, "Sc": 0.0, "Ta": 0.0}, "lowest_empty_state_shares": {"O": 0.67, "Si": 0.28, "Hf": 0.0, "Sc": 0.0, "Ta": 0.04}, "threshold_shift_V": -1.378, "largest_force_left_eV_per_angstrom": 0.199, "dopants": {"Sc": {"effective_coordination_number": 4.99, "oxygen_bond_angstrom": 2.078, "share_of_its_oxygens_on_Si": 0.18, "share_of_its_oxygens_on_Hf": 0.36}, "Ta": {"effective_coordination_number": 4.77, "oxygen_bond_angstrom": 1.922, "share_of_its_oxygens_on_Si": 0.21, "share_of_its_oxygens_on_Hf": 0.42}}, "Si_O_Si_bridges": 45, "oxygens_on_one_Si": 6, "O_O_bonds": 0}, "structure_from_the_learned_potentials": {"cell_angstrom": [10.5, 10.5, 29.0], "elements": "O Si Si O O Si Si O O Si O O Si O O O O O Si O O O O O O O O O Si O O Si O O O Si Si O O O Si O O O Si O O Si O O Si Si Si O Si O O O O Si O O Si Si Si O Si Si O O O O O O Hf O Hf Hf O O O O Hf Hf O Hf O O O O O O Hf Hf O O Hf Hf O O Hf O O Hf Hf O O O O Hf Hf O O Hf O O Hf O O O O O Hf O O Hf O Hf O Hf O O O O Hf O O O Hf O O O O Hf O O O O Sc O Ta O Ta O O O Ta O O Ta Ta O O O O Ta Sc O O O", "tags": "01110100000101101000111101010101000000001111011110100011100101011101100111221122212122111222121122112212222111121121112212121211122222121122112111111111111111111111111111", "positions_angstrom": [[0.079, 10.281, 7.413], [5.335, 5.923, 10.106], [7.64, 6.896, 11.638], [0.994, 3.642, 9.583], [1.404, 2.57, 7.209], [5.85, 3.572, 8.39], [5.028, 10.358, 6.777], [2.867, 2.865, 5.099], [10.083, 4.404, 7.432], [9.795, 4.608, 5.821], [2.537, 8.238, 8.181], [4.795, 7.435, 10.349], [1.362, 2.436, 5.587], [8.878, 0.018, 11.655], [4.443, 0.854, 10.937], [9.0, 10.304, 5.254], [7.202, 8.439, 11.3], [5.268, 10.115, 8.356], [1.043, 3.939, 8.009], [8.203, 4.44, 5.47], [8.608, 9.336, 9.234], [2.702, 8.52, 11.366], [10.309, 2.415, 11.68], [0.721, 9.044, 9.778], [4.459, 1.349, 6.473], [0.917, 0.027, 11.783], [0.972, 0.906, 5.197], [3.574, 0.673, 13.358], [0.024, 10.211, 5.775], [0.078, 5.01, 11.717], [4.045, 9.175, 6.244], [4.682, 1.424, 12.513], [6.815, 3.069, 7.253], [0.403, 8.743, 5.254], [2.076, 5.134, 7.614], [9.358, 0.05, 8.465], [3.682, 5.298, 7.836], [0.218, 3.483, 5.06], [10.279, 6.094, 5.371], [7.656, 1.917, 5.134], [3.999, 7.681, 11.827], [0.295, 7.781, 12.025], [8.032, 6.777, 13.182], [2.181, 3.537, 11.949], [0.621, 7.326, 5.994], [3.966, 5.209, 9.435], [3.7, 6.048, 12.149], [5.401, 0.715, 9.654], [6.851, 0.401, 10.211], [2.228, 7.192, 5.783], [1.182, 8.994, 11.368], [4.264, 2.882, 5.945], [7.805, 0.562, 5.999], [8.265, 0.832, 7.544], [10.168, 0.892, 11.189], [5.335, 2.309, 9.158], [8.89, 6.593, 10.653], [6.435, 10.212, 5.994], [4.238, 3.925, 7.202], [10.445, 6.477, 11.1], [4.31, 6.599, 7.082], [0.985, 6.522, 9.826], [3.308, 7.849, 6.792], [0.77, 3.64, 11.216], [1.117, 7.807, 8.837], [9.993, 1.043, 9.569], [7.058, 3.302, 5.682], [7.873, 9.741, 10.649], [6.229, 0.958, 12.96], [5.545, 3.432, 5.065], [0.199, 7.421, 7.578], [6.255, 5.017, 8.935], [9.771, 7.232, 20.28], [3.524, 7.092, 16.474], [4.24, 3.714, 22.414], [0.358, 3.717, 23.888], [6.11, 9.102, 19.821], [3.477, 7.349, 18.54], [5.656, 5.469, 21.931], [3.126, 5.464, 22.126], [2.8, 0.213, 23.936], [1.819, 0.142, 20.01], [6.904, 1.963, 23.514], [0.533, 5.462, 19.846], [8.377, 5.464, 22.126], [6.905, 8.962, 23.514], [9.801, 2.121, 18.258], [2.941, 10.27, 16.458], [7.068, 3.754, 20.122], [8.049, 7.212, 23.938], [5.609, 3.717, 23.886], [5.653, 1.967, 21.929], [3.292, 3.605, 18.479], [1.655, 8.962, 23.516], [1.726, 3.832, 19.86], [9.729, 3.707, 20.305], [1.654, 5.463, 23.517], [4.241, 7.214, 22.415], [7.499, 9.188, 18.222], [9.944, 8.748, 18.205], [1.654, 1.963, 23.514], [0.359, 0.217, 23.888], [9.699, 5.454, 18.336], [9.492, 3.714, 22.414], [9.491, 7.216, 22.414], [0.358, 7.218, 23.89], [0.404, 1.968, 21.931], [4.851, 1.494, 18.252], [9.835, 0.167, 19.985], [8.502, 7.264, 18.358], [5.911, 5.49, 19.815], [3.127, 8.963, 22.126], [2.211, 1.911, 18.307], [8.486, 3.76, 18.67], [8.05, 0.213, 23.937], [1.897, 9.105, 14.488], [8.938, 0.166, 17.885], [4.496, 3.637, 20.171], [2.799, 7.211, 23.939], [3.126, 1.966, 22.125], [7.065, 7.229, 19.849], [8.376, 8.964, 22.126], [3.283, 0.135, 18.54], [2.8, 3.713, 23.94], [1.832, 6.99, 19.729], [9.49, 0.215, 22.413], [4.52, 0.217, 20.324], [6.005, 1.872, 19.913], [7.104, 0.288, 20.196], [4.24, 0.215, 22.413], [5.608, 0.218, 23.887], [0.406, 5.468, 21.932], [8.377, 1.965, 22.124], [5.608, 7.217, 23.89], [0.634, 8.917, 19.805], [0.405, 8.967, 21.93], [2.023, 4.852, 17.344], [7.764, 0.899, 16.09], [6.905, 5.463, 23.516], [5.655, 8.967, 21.931], [4.558, 7.179, 20.304], [7.129, 5.359, 18.083], [8.05, 3.713, 23.939], [0.68, 1.924, 19.746], [6.046, 9.096, 15.131], [4.644, 8.381, 13.07], [7.264, 2.105, 18.2], [2.023, 8.895, 18.202], [5.548, 5.142, 16.369], [4.487, 5.528, 18.336], [6.988, 0.131, 14.531], [6.447, 5.81, 11.282], [2.2, 5.895, 15.811], [0.922, 7.247, 16.122], [10.396, 10.434, 16.444], [6.08, 6.477, 15.082], [3.315, 4.52, 13.182], [4.646, 8.991, 18.404], [8.301, 9.387, 14.133], [7.434, 7.656, 14.799], [5.987, 2.144, 16.647], [6.815, 3.612, 15.89], [4.563, 3.066, 12.746], [5.283, 0.951, 15.403], [3.943, 4.969, 14.933], [1.304, 9.214, 16.215], [3.862, 9.714, 14.568], [1.687, 5.11, 14.106], [8.413, 7.312, 16.307], [4.512, 3.41, 16.851]]}, "structure_after_r2SCAN": {"cell_angstrom": [10.5, 10.5, 29.0], "elements": "O Si Si O O Si Si O O Si O O Si O O O O O Si O O O O O O O O O Si O O Si O O O Si Si O O O Si O O O Si O O Si O O Si Si Si O Si O O O O Si O O Si Si Si O Si Si O O O O O O Hf O Hf Hf O O O O Hf Hf O Hf O O O O O O Hf Hf O O Hf Hf O O Hf O O Hf Hf O O O O Hf Hf O O Hf O O Hf O O O O O Hf O O Hf O Hf O Hf O O O O Hf O O O Hf O O O O Hf O O O O Sc O Ta O Ta O O O Ta O O Ta Ta O O O O Ta Sc O O O", "tags": "01110100000101101000111101010101000000001111011110100011100101011101100111221122212122111222121122112212222111121121112212121211122222121122112111111111111111111111111111", "positions_angstrom": [[0.079, 10.281, 7.413], [5.207, 5.808, 10.316], [7.766, 6.747, 11.57], [0.987, 3.581, 9.562], [1.404, 2.57, 7.209], [5.87, 3.478, 8.451], [5.028, 10.358, 6.777], [2.867, 2.865, 5.099], [10.083, 4.404, 7.432], [9.795, 4.608, 5.821], [2.537, 8.238, 8.181], [4.903, 7.434, 10.315], [1.362, 2.436, 5.587], [8.929, -0.04, 11.67], [4.477, 0.596, 10.945], [9.0, 10.304, 5.254], [7.361, 8.32, 11.317], [5.268, 10.115, 8.356], [1.043, 3.939, 8.009], [8.203, 4.44, 5.47], [8.654, 9.302, 9.217], [2.72, 8.328, 11.385], [10.434, 2.324, 11.71], [0.746, 8.972, 9.812], [4.459, 1.349, 6.473], [0.97, -0.088, 11.813], [0.972, 0.906, 5.197], [3.594, 0.45, 13.385], [0.024, 10.211, 5.775], [0.227, 4.915, 11.718], [4.045, 9.175, 6.244], [4.763, 1.084, 12.525], [6.815, 3.069, 7.253], [0.403, 8.743, 5.254], [2.076, 5.134, 7.614], [9.358, 0.05, 8.465], [3.682, 5.298, 7.836], [0.218, 3.483, 5.06], [10.279, 6.094, 5.371], [7.656, 1.917, 5.134], [4.098, 7.6, 11.754], [0.316, 7.661, 12.017], [8.257, 6.488, 13.069], [2.363, 3.384, 11.776], [0.621, 7.326, 5.994], [3.88, 5.245, 9.424], [4.079, 5.812, 11.879], [5.442, 0.61, 9.671], [6.904, 0.312, 10.209], [2.228, 7.192, 5.783], [1.214, 8.875, 11.394], [4.264, 2.882, 5.945], [7.805, 0.562, 5.999], [8.265, 0.832, 7.544], [10.241, 0.808, 11.212], [5.342, 2.194, 9.177], [8.989, 6.441, 10.548], [6.435, 10.212, 5.994], [4.238, 3.925, 7.202], [10.518, 6.36, 11.07], [4.31, 6.599, 7.082], [1.053, 6.455, 9.798], [3.308, 7.849, 6.792], [0.882, 3.54, 11.194], [1.135, 7.762, 8.838], [10.026, 0.991, 9.596], [7.058, 3.302, 5.682], [7.938, 9.66, 10.658], [6.266, 0.511, 12.947], [5.545, 3.432, 5.065], [0.199, 7.421, 7.578], [6.157, 4.87, 9.107], [9.901, 6.698, 20.208], [3.729, 6.601, 16.413], [4.366, 3.162, 22.353], [0.484, 3.165, 23.827], [6.253, 8.549, 19.778], [3.629, 6.819, 18.484], [5.781, 4.917, 21.87], [3.251, 4.912, 22.065], [2.926, -0.339, 23.876], [1.946, -0.39, 19.972], [7.029, 1.411, 23.453], [0.655, 4.918, 19.798], [8.503, 4.912, 22.065], [7.03, 8.411, 23.453], [9.95, 1.602, 18.19], [3.045, 9.813, 16.452], [7.214, 3.211, 20.02], [8.175, 6.661, 23.877], [5.734, 3.165, 23.825], [5.778, 1.415, 21.868], [3.475, 3.05, 18.361], [1.78, 8.41, 23.455], [1.88, 3.335, 19.71], [9.87, 3.158, 20.229], [1.78, 4.911, 23.456], [4.367, 6.662, 22.354], [7.657, 8.641, 18.197], [10.122, 8.2, 18.121], [1.78, 1.411, 23.453], [0.484, -0.335, 23.826], [9.841, 4.901, 18.272], [9.617, 3.162, 22.353], [9.616, 6.664, 22.353], [0.484, 6.667, 23.829], [0.529, 1.416, 21.87], [4.954, 1.065, 18.203], [9.967, -0.373, 19.887], [8.652, 6.72, 18.328], [6.042, 4.946, 19.755], [3.252, 8.411, 22.065], [2.352, 1.377, 18.258], [8.629, 3.215, 18.572], [8.176, -0.339, 23.876], [1.988, 8.712, 14.472], [9.075, -0.366, 17.873], [4.637, 3.102, 20.099], [2.925, 6.659, 23.878], [3.252, 1.414, 22.064], [7.202, 6.68, 19.813], [8.502, 8.413, 22.065], [3.419, -0.383, 18.527], [2.926, 3.161, 23.879], [1.958, 6.435, 19.624], [9.616, -0.337, 22.352], [4.661, -0.308, 20.255], [6.151, 1.327, 19.875], [7.234, -0.267, 20.176], [4.365, -0.337, 22.352], [5.734, -0.334, 23.826], [0.531, 4.917, 21.871], [8.502, 1.413, 22.063], [5.733, 6.665, 23.829], [0.775, 8.372, 19.742], [0.53, 8.415, 21.869], [2.25, 4.27, 17.114], [7.888, 0.373, 16.032], [7.031, 4.911, 23.455], [5.781, 8.415, 21.87], [4.685, 6.631, 20.238], [7.269, 4.863, 18.019], [8.176, 3.161, 23.878], [0.824, 1.414, 19.673], [6.271, 8.563, 15.123], [4.671, 8.176, 13.084], [7.429, 1.48, 18.18], [2.189, 8.38, 18.161], [5.79, 4.629, 16.31], [4.636, 4.991, 18.259], [7.127, -0.375, 14.473], [6.526, 5.754, 11.291], [2.419, 5.449, 15.702], [1.117, 6.761, 16.091], [10.517, 9.956, 16.419], [6.367, 5.898, 14.953], [3.574, 4.261, 13.01], [4.793, 8.461, 18.356], [8.467, 8.942, 14.046], [7.649, 7.176, 14.772], [6.156, 1.607, 16.629], [7.078, 3.077, 15.961], [4.728, 2.74, 12.66], [5.411, 0.416, 15.39], [4.162, 4.558, 14.785], [1.41, 8.73, 16.215], [3.901, 9.456, 14.573], [1.964, 4.908, 13.872], [8.632, 6.816, 16.269], [4.702, 2.914, 16.705]]}, "run_times": ["melt and quench of 2 cells with the learned potential PET-MAD, 64 runs (170 atoms): 2,195 to 5,505 s each on 4 vCPUs (AMD EPYC, Intel Xeon).", "r²SCAN relaxation, 126 runs (170 atoms): 146 to 971 s each on 16 vCPUs (AMD EPYC, Intel Xeon).", "HSE06 single point, 4 runs (170 atoms): 446 to 531 s each on 16 vCPUs (AMD EPYC)."]}